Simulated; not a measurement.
{"formula": "DyNi2B2C", "space_group": "I4/mmm", "property": "optical response and colour of a metal", "method": {"name": "r²SCAN", "program": "our DFT code", "known_error": "In our tests on 21 metals, its reflectance near 633 nm missed the measured one by 4 percentage points in the median, but by 19 to 28 in copper, TiN and AuAl₂, and in an earlier test by 38 in VN."}, "notes": ["The spectrum is that of independent particles, without local fields or spin–orbit coupling. The free electrons' damping isn't calculated, but taken as 0.1 eV. The transitions between bands are smeared by 0.1 eV, and their lifetimes, which would smooth peaks and dips, are left out.", "A reflectance is a flat surface's at normal incidence, and the colour is that of its mirror reflection in daylight. They and ε are means over polarisations. The film is free-standing and has that mean ε, and the sunlight is AM1.5G. The sphere is far smaller than the wavelength, and a value for a range is a mean over photon energy. The dip is the lowest clear local minimum from 390 to 750 nm, and its place is only rough.", "The 4f electrons of Dy are held in the core, so every transition from or to them is missing.", "The lowest plasmon is taken as the first energy at which ε₁ rises through zero with an ε₂ under 2, or under 5 if that zero is sharp. The strongest peak of energy loss can lie far higher. Over 8 eV ε₁ often grazes zero, so the plasmon can be many eV wide, and another zero could have counted. Its energy hasn't been tested against measurement.", "The remaining notes are on the crystal's structure and ground state.", "Dy is calculated as trivalent, with its 4f electrons held in the core, so their moment and levels are left out. Its PAW file is pslibrary's, regenerated with an added f projector that was set by agreement with VASP."], "structure": {"cell": {"a": 3.52, "c": 10.36}, "sites": [["Dy", "2a", 0, 0, 0], ["Ni", "4d", 0, 0.5, 0.25], ["B", "4e", 0, 0, 0.356], ["C", "2b", 0, 0, 0.5]], "relaxed_in": "r²SCAN", "starting_structure": "a calculated one from the Materials Project"}, "values": {"unscreened_plasma_energy_of_free_electrons_eV": 4.74, "least_unscreened_plasma_energy_over_polarisations_eV": 4.33, "polarisation_of_plasmon_and_onset": "across c", "lowest_plasmon_eV": 16.22, "interband_onset_eV": null, "reflectance_percent": {"450 nm": 52, "550 nm": 49, "633 nm": 52, "650 nm": 52}, "permittivity_at_633_nm": {"ε1": 2.4, "ε2": 18}, "dip_in_reflectance": {"wavelength_nm": 510, "reflectance_percent": 48}, "interband_ε2": {"0.5 eV": 19, "0.75 eV": 25, "1 eV": 20, "1.25 eV": 16, "1.5 eV": 17, "2 eV": 17, "3 eV": 12, "5 eV": 5.6}, "colour_CIELAB": {"L*": 76, "a*": 3, "b*": -2, "C*": 4}, "sunlight_absorbed_by_an_opaque_piece_percent": 45, "daylight_through_a_10_nm_film_percent": 25, "width_of_hyperbolic_range_eV": 0.0, "absorption_of_a_small_sphere_in_water_um2_per_um3": {"400 to 700 nm": 17, "700 to 1350 nm": 7.0}, "mean_interband_ε2_from_800_to_2500_nm": 20}, "ground_state": {"method": "r²SCAN", "program": "our DFT code", "energy_above_hull_meV_per_atom": 0, "magnetic_order_without_4f_moments": "none"}, "notes_on_the_results": {"notes": ["The free electrons' plasma energy is 4.74 eV (4.9 across c and 4.3 along c). The plasmon is given for light polarised across c, where the crystal conducts best. That polarisation's ε₁ first rises through zero at 2.34 eV, but with an ε₂ of 11 that is too damped to count as a plasmon. The lowest zero that is sharp, or has little loss, is the plasmon at 16.22 eV.", "For light polarised across c, the ε₂ of the transitions between bands is already over 1 at 0.3 eV, the lowest energy that is looked at, so no onset is given. A clear window, in which it stays under 1 just above the plasmon, is looked for only where the plasmon lies under 5 eV.", "At 633 nm, by axis, ε is −2.0 + 14i across c and 11 + 26i along c. Depending on the polarisation, it reflects 51% across c and 54% along c, a contrast of 3 points.", "The absorption of a small sphere of it in water has no strong, clear peak between 0.5 and 5 eV, but rises to 54 μm² per μm³ by 5 eV. The sphere's plasmon needs ε₁ near −3.5 and a small ε₂.", "From 3.45 eV to 5.10 eV, ε₁ is negative for one polarisation and positive for another, and that is the widest of several such stretches. But to count as hyperbolic it has to be larger in size than ε₂ in both, and no such range is 0.05 eV wide. Within that stretch it comes nearest at 4.39 eV, where ε is 1.8 + 6.0i across c and −1.6 + 5.2i along c."]}, "run_times": {"this_property": ["Our DFT code, r²SCAN single point with independent-particle optics (6 atoms, 864 k-points, 37 empty bands): 3.4 min on 4 vCPUs (AMD EPYC)."]}}